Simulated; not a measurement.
{"material": "amorphous Al₀.₈Si₀.₂O₀.₃₆N₀.₈₃ on GaN", "family": "amorphous insulators on GaN and silicon carbide", "design": {"channel": "GaN", "host": "Al", "guest": "Si", "share": 0.2, "nitrogen": 0.7}, "what": "one cell of amorphous Al₀.₈Si₀.₂O₀.₃₆N₀.₈₃", "formula": "Al48N50O21Si12", "method": "Quenched from the melt with the learned potential PET-MAD, which also gave the vibrations, and relaxed with its cell in r²SCAN (our DFT code). The gap with vibrations is from one snapshot, so its difference from the gap at rest is noisy. A gap is at Γ. It passes over one filled level for every 20 anions, and up to as many empty ones that are spread over fewer than ten atoms. Our DFT code is version 0.2.0, and VASP is version 6.6.1, in our patched build r10. PET-MAD gives forces in two ways, as the gradient of its energy and by a quicker direct prediction, which needn't agree with it. This cell was quenched with the gradient, and the glasses in the method's own check against measurements with the direct forces. The optical permittivity is from r²SCAN in VASP.", "check_against_measurements": {"summary": "Barriers for holes were compared with 18 photoemission values from three groups, mostly of simple oxides on GaN. A change of insulator within one group's values was 0.63 eV off, against 1.03 eV for predicting no change, but among the metal oxides alone it was hardly better than predicting no change. Barriers for electrons failed the same check (1.6 eV off, no better than no change), and oxynitrides, the interface's own dipole and the other properties are unchecked.", "properties": {"barrier for holes": {"bar": "missed, with an error in a change of 0.63 eV, where 0.5 was allowed and predicting no change gives 1.03", "least_change_taken_as_resolved": "0.65 eV"}}, "failed": {"barrier for electrons": "an error in a change of 1.63 eV, against a bar of 0.50 and 1.60 for predicting no change"}}, "known_limit": "Against 12 measured cases on GaN and SiC, ten of this method's conduction edges were within about 0.8 eV, as often high as low. MgO's was about 3 eV too low, and that of an oxide of Al and Ti 1.5 eV too high. So a change in the barrier for electrons between insulators was no better than predicting none.", "caveats": ["By our own rule, a cell is partly crystallised if its cations' strongest Bragg peak is over half a perfect crystal's. Glassy ones have 0.15 to 0.4 of it, and some lie between.", "The hybrid's gaps of these glasses can miss those of real films by about 2 eV either way. Silica's is 9.9 eV against a measured 8.9 (Afanas'ev and Stesmans, 2000), and MgO's barriers on GaN are 2.3 eV for holes and 0.1 for electrons, against a measured 1.2 and 2.8 (Supardan and colleagues, 2019)."], "quench_ps": 13.8, "partly_crystallised": false, "density_g_cm3": 3.117, "optical_permittivity_zz": 3.955, "gap_ev": {"r2scan": 3.284, "hse06": 4.076, "dielectric_dependent_pbe0": 4.839, "dielectric_dependent_pbe0_with_vibrations": 4.715}, "cations": {"Al": {"anions_around": 4.229, "median_bond_angstrom": 1.894}, "Si": {"anions_around": 4.083, "median_bond_angstrom": 1.723}}, "largest_force_left_ev_angstrom": 0.025, "structure_from_learned_potential": {"lattice_angstrom": [[11.253, 0.0, 0.0], [0.0, 11.253, 0.0], [0.0, 0.0, 11.253]], "sites_fractional": [["O", 0.2864, 0.2832, 0.0698], ["N", 0.1218, 0.3352, 0.2391], ["Al", 0.2673, 0.481, 0.5658], ["N", 0.6102, 0.1012, 0.2264], ["O", 0.9354, 0.5159, 0.1938], ["Al", 0.42, 0.8219, 0.3098], ["O", 0.1593, 0.5123, 0.0991], ["Si", 0.4086, 0.9232, 0.7014], ["N", 0.5781, 0.7909, 0.3757], ["Al", 0.8809, 0.1054, 0.6851], ["N", 0.5894, 0.6684, 0.5775], ["Al", 0.2565, 0.1593, 0.979], ["O", 0.743, 0.4172, 0.4517], ["Al", 0.9028, 0.1801, 0.443], ["O", 0.8276, 0.0084, 0.0909], ["Al", 0.7394, 0.7769, 0.2423], ["N", 0.6819, 0.2512, 0.021], ["Al", 0.9935, 0.3343, 0.706], ["Al", 0.8115, 0.3356, 0.972], ["N", 0.2649, 0.3777, 0.4403], ["Al", 0.6317, 0.5277, 0.9483], ["Al", 0.1199, 0.8763, 0.2962], ["Al", 0.1656, 0.1104, 0.3597], ["Al", 0.2916, 0.3146, 0.2223], ["O", 0.1331, 0.8203, 0.1542], ["O", 0.8512, 0.6246, 0.7514], ["Al", 0.237, 0.6484, 0.8279], ["N", 0.8165, 0.7162, 0.1127], ["N", 0.0189, 0.4645, 0.3919], ["Al", 0.367, 0.5581, 0.3069], ["Al", 0.2124, 0.4036, 0.9943], ["N", 0.3868, 0.7005, 0.2029], ["N", 0.276, 0.6318, 0.5157], ["N", 0.7886, 0.9149, 0.3258], ["N", 0.4023, 0.4262, 0.2183], ["N", 0.4238, 0.4391, 0.6406], ["Si", 0.0685, 0.738, 0.9376], ["N", 0.7728, 0.6408, 0.3626], ["Al", 0.4154, 0.6776, 0.5974], ["Al", 0.6989, 0.6204, 0.7], ["Al", 0.127, 0.8854, 0.786], ["Si", 0.8798, 0.5912, 0.0733], ["N", 0.5179, 0.2435, 0.4524], ["Si", 0.7727, 0.37, 0.5855], ["Si", 0.6678, 0.9587, 0.8188], ["Al", 0.9404, 0.7441, 0.6868], ["Al", 0.7228, 0.773, 0.9918], ["N", 0.6371, 0.6661, 0.8576], ["N", 0.7829, 0.2198, 0.573], ["N", 0.0716, 0.219, 0.45], ["N", 0.9146, 0.3608, 0.8397], ["N", 0.7882, 0.4987, 0.9888], ["N", 0.5526, 0.8749, 0.7503], ["Si", 0.0851, 0.4956, 0.2362], ["Al", 0.022, 0.5046, 0.549], ["Al", 0.3855, 0.3039, 0.5319], ["N", 0.0929, 0.7192, 0.784], ["O", 0.4038, 0.1686, 0.9005], ["N", 0.6274, 0.8455, 0.1264], ["O", 0.7215, 0.0452, 0.7129], ["Si", 0.6236, 0.6514, 0.4236], ["N", 0.8691, 0.1874, 0.2727], ["Al", 0.1178, 0.9711, 0.0801], ["N", 0.7751, 0.8784, 0.8819], ["Al", 0.0054, 0.2171, 0.9061], ["Al", 0.8908, 0.9708, 0.9453], ["Al", 0.8903, 0.7211, 0.4564], ["O", 0.8991, 0.1014, 0.861], ["Al", 0.8158, 0.4812, 0.3174], ["Si", 0.2135, 0.355, 0.7636], ["N", 0.9157, 0.0365, 0.5205], ["O", 0.0861, 0.1278, 0.0398], ["Al", 0.4665, 0.137, 0.3216], ["N", 0.8068, 0.799, 0.5778], ["N", 0.3969, 0.6666, 0.764], ["N", 0.0661, 0.0262, 0.2488], ["N", 0.0445, 0.7965, 0.419], ["O", 0.0194, 0.8976, 0.6749], ["N", 0.1604, 0.2795, 0.8853], ["N", 0.4566, 0.8024, 0.9624], ["N", 0.2218, 0.7269, 0.9743], ["Al", 0.9003, 0.5238, 0.8619], ["N", 0.0411, 0.895, 0.9441], ["Al", 0.5967, 0.3813, 0.3902], ["Al", 0.5688, 0.206, 0.9135], ["Al", 0.5519, 0.4795, 0.1968], ["Al", 0.5875, 0.8374, 0.562], ["O", 0.9796, 0.6462, 0.5653], ["N", 0.1912, 0.0257, 0.5054], ["N", 0.287, 0.9232, 0.7912], ["O", 0.5705, 0.5859, 0.0825], ["N", 0.5337, 0.5408, 0.3671], ["Al", 0.0087, 0.2186, 0.1697], ["Al", 0.4052, 0.1717, 0.7445], ["N", 0.6864, 0.4489, 0.6777], ["Al", 0.6556, 0.0073, 0.0883], ["N", 0.5617, 0.2304, 0.7304], ["N", 0.1288, 0.4339, 0.6575], ["Al", 0.1481, 0.1637, 0.5946], ["O", 0.4376, 0.0554, 0.6473], ["N", 0.2619, 0.4795, 0.8531], ["O", 0.6099, 0.0426, 0.9295], ["Al", 0.33, 0.9415, 0.4724], ["Al", 0.6144, 0.9605, 0.3381], ["O", 0.938, 0.2837, 0.0487], ["N", 0.182, 0.609, 0.2899], ["Al", 0.7125, 0.2345, 0.1869], ["N", 0.6835, 0.3893, 0.2431], ["O", 0.6431, 0.9926, 0.5075], ["Al", 0.0459, 0.9365, 0.5255], ["N", 0.4443, 0.9817, 0.3565], ["O", 0.2684, 0.0009, 0.0304], ["Si", 0.5616, 0.3821, 0.7238], ["Al", 0.2286, 0.6855, 0.1381], ["Si", 0.5106, 0.7474, 0.8377], ["Al", 0.3152, 0.8718, 0.9486], ["Si", 0.1202, 0.3482, 0.3945], ["N", 0.4131, 0.8424, 0.5741], ["Si", 0.1862, 0.7057, 0.415], ["O", 0.3048, 0.1726, 0.2964], ["Al", 0.8814, 0.0231, 0.2428], ["N", 0.9851, 0.6181, 0.9697], ["N", 0.0283, 0.1801, 0.6985], ["Al", 0.7969, 0.9355, 0.4922], ["Al", 0.6323, 0.1394, 0.5994], ["N", 0.5316, 0.4265, 0.8668], ["N", 0.2832, 0.2456, 0.6663], ["O", 0.9092, 0.4128, 0.6005], ["Al", 0.5053, 0.7342, 0.0973], ["N", 0.2637, 0.8296, 0.3695], ["Al", 0.4101, 0.5062, 0.7987]]}, "structure_after_r2scan": {"lattice_angstrom": [[10.873, -0.05, -0.013], [-0.05, 11.485, -0.094], [-0.013, -0.094, 11.386]], "sites_fractional": [["O", 0.289, 0.2841, 0.0685], ["N", 0.1213, 0.3401, 0.2386], ["Al", 0.2678, 0.4842, 0.5669], ["N", 0.6089, 0.1018, 0.2251], ["O", 0.9374, 0.5192, 0.1921], ["Al", 0.4225, 0.8187, 0.306], ["O", 0.1644, 0.5134, 0.099], ["Si", 0.416, 0.9241, 0.7004], ["N", 0.5836, 0.7865, 0.3682], ["Al", 0.8792, 0.1079, 0.6819], ["N", 0.5881, 0.6658, 0.5767], ["Al", 0.2545, 0.1582, 0.9841], ["O", 0.7346, 0.4138, 0.4503], ["Al", 0.9004, 0.178, 0.4402], ["O", 0.8303, 0.0087, 0.0906], ["Al", 0.733, 0.7785, 0.2476], ["N", 0.6817, 0.251, 0.0214], ["Al", 0.9863, 0.3403, 0.7016], ["Al", 0.809, 0.3418, 0.9733], ["N", 0.2619, 0.382, 0.4431], ["Al", 0.6284, 0.5334, 0.948], ["Al", 0.1176, 0.8664, 0.2966], ["Al", 0.1656, 0.1058, 0.3582], ["Al", 0.2941, 0.3128, 0.2191], ["O", 0.1301, 0.8144, 0.1545], ["O", 0.8498, 0.6214, 0.7479], ["Al", 0.232, 0.6478, 0.8299], ["N", 0.8142, 0.7157, 0.1204], ["N", 0.0086, 0.4611, 0.3909], ["Al", 0.367, 0.5593, 0.2951], ["Al", 0.2179, 0.4033, 0.9931], ["N", 0.3847, 0.7008, 0.1985], ["N", 0.2657, 0.6348, 0.5263], ["N", 0.79, 0.9192, 0.324], ["N", 0.4046, 0.4257, 0.214], ["N", 0.4175, 0.4329, 0.6462], ["Si", 0.067, 0.7451, 0.9402], ["N", 0.7751, 0.6373, 0.3673], ["Al", 0.4106, 0.6882, 0.5978], ["Al", 0.6917, 0.6068, 0.7011], ["Al", 0.1282, 0.8867, 0.7866], ["Si", 0.8788, 0.5941, 0.0764], ["N", 0.5102, 0.2453, 0.4467], ["Si", 0.7625, 0.3637, 0.5797], ["Si", 0.6728, 0.9559, 0.823], ["Al", 0.9403, 0.743, 0.6884], ["Al", 0.7282, 0.779, 0.9976], ["N", 0.6391, 0.6646, 0.8564], ["N", 0.7755, 0.2158, 0.5708], ["N", 0.0723, 0.2181, 0.4452], ["N", 0.9109, 0.367, 0.8377], ["N", 0.7871, 0.5005, 0.9907], ["N", 0.5597, 0.87, 0.751], ["Si", 0.0871, 0.4949, 0.2343], ["Al", 0.0169, 0.5049, 0.5485], ["Al", 0.3804, 0.304, 0.5327], ["N", 0.0885, 0.7249, 0.7872], ["O", 0.4023, 0.1631, 0.9015], ["N", 0.6263, 0.8481, 0.1271], ["O", 0.7226, 0.0431, 0.7179], ["Si", 0.6216, 0.6503, 0.4226], ["N", 0.8736, 0.1853, 0.2683], ["Al", 0.1225, 0.9714, 0.0887], ["N", 0.7829, 0.8776, 0.8845], ["Al", 0.0023, 0.2283, 0.893], ["Al", 0.8972, 0.9781, 0.9469], ["Al", 0.8879, 0.7202, 0.4599], ["O", 0.9053, 0.1026, 0.8606], ["Al", 0.8228, 0.4797, 0.3247], ["Si", 0.2147, 0.3558, 0.7615], ["N", 0.9211, 0.0394, 0.5215], ["O", 0.0938, 0.1279, 0.0557], ["Al", 0.4653, 0.1343, 0.321], ["N", 0.8006, 0.8063, 0.5745], ["N", 0.3938, 0.668, 0.7615], ["N", 0.0689, 0.013, 0.2538], ["N", 0.0422, 0.7947, 0.4224], ["O", 0.0231, 0.8955, 0.6717], ["N", 0.1656, 0.2793, 0.884], ["N", 0.462, 0.8028, 0.96], ["N", 0.2239, 0.7287, 0.9733], ["Al", 0.8989, 0.5281, 0.8631], ["N", 0.0475, 0.8995, 0.9465], ["Al", 0.5864, 0.3817, 0.3823], ["Al", 0.5712, 0.1961, 0.9152], ["Al", 0.5582, 0.4796, 0.1919], ["Al", 0.6106, 0.8318, 0.574], ["O", 0.9775, 0.6458, 0.5664], ["N", 0.1956, 0.0277, 0.5043], ["N", 0.2925, 0.9267, 0.7918], ["O", 0.5679, 0.5875, 0.0821], ["N", 0.5301, 0.5421, 0.3631], ["Al", 0.009, 0.2267, 0.1627], ["Al", 0.4017, 0.1683, 0.7476], ["N", 0.6809, 0.4431, 0.6755], ["Al", 0.654, 0.0054, 0.0925], ["N", 0.5629, 0.2302, 0.7397], ["N", 0.1266, 0.4342, 0.6578], ["Al", 0.144, 0.1649, 0.591], ["O", 0.4547, 0.0553, 0.6544], ["N", 0.2563, 0.4824, 0.8536], ["O", 0.6121, 0.0383, 0.9321], ["Al", 0.3326, 0.9375, 0.4698], ["Al", 0.6153, 0.9614, 0.3411], ["O", 0.9432, 0.2882, 0.0405], ["N", 0.1829, 0.6068, 0.293], ["Al", 0.7119, 0.2346, 0.1853], ["N", 0.6881, 0.3891, 0.2414], ["O", 0.6448, 0.9903, 0.5088], ["Al", 0.0508, 0.9358, 0.5258], ["N", 0.4428, 0.9792, 0.3524], ["O", 0.2754, 0.0, 0.0335], ["Si", 0.5572, 0.3775, 0.7309], ["Al", 0.2249, 0.6825, 0.1334], ["Si", 0.5122, 0.7462, 0.8364], ["Al", 0.3184, 0.8744, 0.9482], ["Si", 0.1164, 0.3484, 0.3928], ["N", 0.4186, 0.8467, 0.5736], ["Si", 0.1844, 0.7029, 0.4184], ["O", 0.3024, 0.1732, 0.2912], ["Al", 0.8871, 0.0229, 0.2402], ["N", 0.9825, 0.6258, 0.9708], ["N", 0.0242, 0.1901, 0.6968], ["Al", 0.8016, 0.9387, 0.4867], ["Al", 0.6249, 0.1293, 0.6089], ["N", 0.5278, 0.4336, 0.8669], ["N", 0.2818, 0.2415, 0.6648], ["O", 0.9029, 0.4102, 0.5945], ["Al", 0.5044, 0.7342, 0.0941], ["N", 0.2653, 0.8225, 0.3723], ["Al", 0.4079, 0.5112, 0.7948]]}, "run_times": ["r²SCAN and HSE06 on the channel's crystal in our DFT code (4 atoms): 11 s on 16 vCPUs (Intel Xeon).", "melt and quench of the insulator on the channel with PET-MAD, 10 runs (319 atoms): 849 to 1,634 s each on 16 vCPUs (AMD EPYC, Intel Xeon).", "r²SCAN relaxation of the stack in our DFT code, 10 runs (409 atoms): 295 to 2,031 s each on 16 vCPUs (AMD EPYC, Intel Xeon).", "melt, quench and vibrations of the glass with PET-MAD, on its energy's gradient, 6 runs (131 atoms): 5,900 to 5,985 s each on 4 vCPUs (AMD EPYC).", "r²SCAN relaxation of the glass in our DFT code, 6 runs (131 atoms): 82 to 400 s each on 16 vCPUs (AMD EPYC, Intel Xeon).", "levels of the glass in our DFT code, once with HSE06 and twice with dielectric-dependent PBE0, 6 runs (131 atoms): 157 to 368 s each on 16 vCPUs (AMD EPYC, Intel Xeon)."]}